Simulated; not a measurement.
{"subject": "A step of wet etching: the In–P bond of In(OH)₂(H₂O)–PH₂, attacked in water by HF, with no further water molecules", "context": "The cluster is a free molecule that stands for one site of InP, with no lattice to hold it. A metal starts with at most four neighbours here, fewer than it has in many solids, and so may react far more easily than its film. Its levels include its uptake of water, which is taken to be fast, so they aren't like for like with a nonmetal's. It can take up only the case's own few waters, which it shares with any second metal, so it may still have too few. The etchant is met in dilute HF. Clusters and etchants are crossed systematically, so this needn't be a workable etch, and one step's rate isn't a film's etch rate.", "cluster_smiles": "[OH][In:1]([OH])(<-[OH2])[PH2:2]", "etchant_smiles": "[FH:3]", "numbered_atoms": "1 is the centre, 2 leaves it, and 3 or an atom like it attacks. Protons on N, O, S and halogens are free to move, so the names are of the starting forms.", "total_charge": 0, "method": {"search": "A learned potential (OrbMol-v2), with a correction for the solvent that we fitted to DFT, searched at random for the complexes, intermediates and saddles, with protons passing directly or by way of the other molecules. It kept only paths on which the named etchant breaks the named bond, though a water may bind the centre too, and which leave the cluster's other bonds whole. So an attack by another of the molecules, on another bond or on a capping group may be faster. Most of that search ran on a quicker network that we taught to copy the potential, which then refined the lowest. A second search tried more of the waters on each metal, and other ways of sharing them and their protons, at the minima and saddles of the likelier paths, and a third did so again at those that then seemed to decide the barrier. DFT converged those that seemed clearly lower, and ωB97M-V chose among them. B3LYP-D4 binds each of a metal's ligands about 10 kJ/mol more weakly than ωB97M-V. That, and its liking for H₃O⁺, were then allowed for in choosing those forms, the paths and the side wells. All structures are closed shells, so no path by way of radicals, or of the solid's own electrons and holes, was searched.", "structures_and_vibrations": "B3LYP-D4 in PySCF, in a C-PCM continuum of water with SMD's radii (but at least 2 Å for metals), then converged the lowest candidates, followed each saddle downhill to both its ends by relaxations in short steps, and gave the vibrations, by differences of its forces. Its basis is def2-SVP on H to F, and def2-TZVP on heavier atoms without the main groups' f functions, with diffuse functions on N, chalcogens and halogens. Every structure, vibration and energy here is from DFT or beyond. ", "energies": "Final energies are single points by PySCF, in the def2-TZVPD basis with density fitting, in SMD's continuum of water at 25 °C, with SMD18's radii for Br and I and at least 2 Å for each metal. Elements past Kr have def2's scalar-relativistic core potentials, and there is no other relativity, no spin–orbit coupling and no counterpoise correction. The second continuum is C-PCM, with 1.2 times the van der Waals radii (1.32 Å for H, and at least 2.4 Å for metals) and no surface tensions. The values in a vacuum are on the same structures. There most ions with two or more negative charges don't bind their last electrons, which only the basis holds in. CCSD(T) is a composite estimate of its basis limit in a vacuum, with ωB97M-V's solvation energy added: Hartree–Fock in quadruple zeta, MP2's correlation extrapolated from triple and quadruple zeta (both by PySCF), and Psi4's DLPNO-CCSD(T) less its local MP2 in triple zeta, with its normal cut-offs, but for a tight one on pairs and looser ones on triples. The bases are jun-cc-pV(n+d)Z for H, B to F and Al to Cl, cc-pwCVnZ for the d block, and aug-cc-pwCVnZ less its highest diffuse shell for the heavier p block, with core potentials from Cu on. The d block's outer cores and the heavier p block's d shells are correlated, and other cores are frozen. On 14 small reactions of ours, the local approximation was 0.014 eV (0.6% of their mean size) from canonical CCSD(T) on average, and at most 0.04 eV (3%), and bound every complex a little too weakly.", "charges_and_bond_orders": "Charges, Wiberg's bond orders (both in intrinsic atomic orbitals) and frontier levels are ωB97M-V's in SMD. Atoms are numbered by their lines in that point's own structure, and angles are in degrees.", "free_energies": "A free energy adds to each method's energy the zero-point and thermal terms of a rigid rotor and harmonic oscillator, with Grimme's free-rotor entropy for soft modes, at 1 mol/L. Each state is the lowest arrangement that was found for it, with no symmetry number or entropy of conformers, so values are for one bond. Changes of conformer and of hydrogen bonds, the moves of protons away from an intermediate's centre or within the reactants' and products' complexes, and a metal's uptake of water are all taken to be fast.", "barriers_and_rates": "The barrier is the largest rise in free energy along the path, from the separate reactants, their complex, or any intermediate that is reached before that rise's top. B3LYP-D4, with estimated thermal terms, judges which minima off the path are so reached. But where such a minimum seemed deep enough to raise the barrier, and its way in lay within about 30 kJ/mol of that top, ωB97M-V at 25 °C settles it for all methods. Every method's barrier is along the path that is lowest by ωB97M-V, which needn't be its own lowest. Rates are Eyring's, with no tunnelling or recrossing. The continuum is that of pure water at 25 °C at every temperature, which is a rough stand-in for a hot or concentrated bath, and its own entropy is counted in the energy. Bringing molecules together costs a gas's entropy here, so a barrier from the separate reactants probably grows too fast with temperature, by roughly 15 kJ/mol in 100 K, and these rates give no reliable activation energy."}, "known_errors": "These calculations missed their check against measurements, in every method. On 31 measured rates of molecules in water, ωB97M-V's barriers are 13 kJ/mol (17%) off on average, which is over a hundredfold in rate. It orders 49 of 53 clearly different pairs of molecules' rates rightly, but its differences are about as far off as the measured ones are large. Against 19 etch rates of Si, Ge and their compounds, each taken as one site's barrier, it's 27 kJ/mol (30%) off, and orders only 16 of 21 clear pairs rightly, so it doesn't predict selectivities. Its 22 activation energies are 30 kJ/mol (51%) too low on average. No molecule tested an oxidation, fluoride's attack on Si, or any bond of Si or Ge but Si–O, and nothing tested HfO₂, ZrO₂, a low-k film or any III–V compound but AlN. For metals, ωB97M-V's barriers are 15 kJ/mol (29%) too low on average for eight exchanges on dissolved Al and Ga. Against nine etch rates of metals' oxides they are 44 (54%) too low, and order only 8 of 14 clear pairs rightly. In our own tests, three new searches in place of the one, with an earlier and less thorough way of following them up, moved 102 barriers by 4 kJ/mol (6%) on average, 13 of them by over 10, and by at most 26. Converging and vibrating the structures again in a triple-zeta basis on every atom moved 21 smaller cases' barriers by 1.2 kJ/mol (1.4%) on average, and by at most 4. The forces leave out the grid's response. Adding it, on a finer grid, moved 34 structures' free energies by 0.3 kJ/mol on average (0.4% of a typical barrier), and by at most 3.", "separate_reactants": {"about": "The zero of every level is the cluster alone at 1 mol/L, and the etchant together with its waters at 1 mol/L, each in the continuum. Its metal has taken up no more water there, so the other levels include any that it then binds.", "cluster": {"centre": "In2", "centre's_charge": 1.38, "centre's_neighbours": [{"atoms": "In2–P5", "group": "PH₂, which leaves", "length_ang": 2.504, "bond_order": 0.9, "charge": -0.27}, {"atoms": "In2–O1", "group": "OH", "length_ang": 2.073, "bond_order": 0.56, "charge": -1.01, "hydrogen_bonds_accepted": 0, "angle_from_the_leaving_atom": 126}, {"atoms": "In2–O3", "group": "OH", "length_ang": 2.071, "bond_order": 0.56, "charge": -1.01, "hydrogen_bonds_accepted": 0, "angle_from_the_leaving_atom": 129}, {"atoms": "In2–O4", "group": "OH₂", "length_ang": 2.327, "bond_order": 0.24, "charge": -0.73, "hydrogen_bonds_accepted": 0, "angle_from_the_leaving_atom": 102}], "highest_filled_eV": -9.118, "lowest_empty_eV": 0.24}, "etchant_with_its_waters": {"molecules": "HF", "highest_filled_eV": -14.328}}, "mechanism": "binding first: the metal takes a new group, beside its waters or in place of one, and the bond breaks afterwards", "lowest_path_found": [{"point": "the reactants' complex", "molecules": "InH₇PO₃⁺ + F⁻", "free_energy_at_25_C_kJ_per_mol": {"ωB97M-V": -27.5, "PBE0-D3(BJ)": -34.4, "r²SCAN-D4": -38.0, "LC-ωPBE-D3(BJ)": -29.5, "CCSD(T)": -17.4, "ωB97M-V in C-PCM": -24.8}, "energy_without_thermal_terms_by_ωB97M-V_kJ_per_mol": -72.1, "centre": "In2", "centre's_charge": 1.41, "centre's_neighbours": [{"atoms": "In2–P5", "group": "PH₂, which leaves", "length_ang": 2.49, "bond_order": 0.95, "charge": -0.23}, {"atoms": "In2–O1", "group": "OH", "length_ang": 2.049, "bond_order": 0.6, "charge": -0.99, "hydrogen_bonds_accepted": 0, "angle_from_the_leaving_atom": 138}, {"atoms": "In2–O3", "group": "OH₂", "length_ang": 2.236, "bond_order": 0.31, "charge": -0.77, "hydrogen_bonds_accepted": 0, "angle_from_the_leaving_atom": 112}, {"atoms": "In2–O4", "group": "OH₂", "length_ang": 2.239, "bond_order": 0.31, "charge": -0.77, "hydrogen_bonds_accepted": 0, "angle_from_the_leaving_atom": 115}], "imaginary_modes_counted_as_real_per_cm": ["11i"]}, {"point": "saddle 1", "what": "Between the two ends of its descents, H10 moves from O4 to F6 and H13 moves from F6 to P5.", "unstable_mode_per_cm": "736i", "that_mode_mostly_changes": ["F6–H13", "P5–H13"], "free_energy_at_25_C_kJ_per_mol": {"ωB97M-V": 60.7, "PBE0-D3(BJ)": 47.3, "r²SCAN-D4": 41.4, "LC-ωPBE-D3(BJ)": 42.7, "CCSD(T)": 69.0, "ωB97M-V in C-PCM": 65.8}, "energy_without_thermal_terms_by_ωB97M-V_kJ_per_mol": 26.6, "centre": "In2", "centre's_charge": 1.49, "centre's_neighbours": [{"atoms": "In2–P5", "group": "PH₃, which leaves", "length_ang": 2.524, "bond_order": 0.73, "charge": 0.04}, {"atoms": "In2–O1", "group": "OH", "length_ang": 2.05, "bond_order": 0.61, "charge": -0.99, "hydrogen_bonds_accepted": 0, "angle_from_the_leaving_atom": 125}, {"atoms": "In2–O3", "group": "OH", "length_ang": 2.051, "bond_order": 0.61, "charge": -1.0, "hydrogen_bonds_accepted": 0, "angle_from_the_leaving_atom": 120}, {"atoms": "In2–O4", "group": "OH₂", "length_ang": 2.273, "bond_order": 0.28, "charge": -0.76, "hydrogen_bonds_accepted": 0, "angle_from_the_leaving_atom": 90}], "other_changing_bonds": [{"atoms": "P5–H13", "length_ang": 1.563, "bond_order": 0.69}, {"atoms": "F6–H10", "length_ang": 1.577, "bond_order": 0.14}, {"atoms": "F6–H13", "length_ang": 1.338, "bond_order": 0.24}]}, {"point": "intermediate 1", "what": "an intermediate with the bond whole, and no new group other than water on the metal", "molecules": "InH₆PO₃ + HF", "free_energy_at_25_C_kJ_per_mol": {"ωB97M-V": 21.7, "PBE0-D3(BJ)": 16.4, "r²SCAN-D4": 11.6, "LC-ωPBE-D3(BJ)": 3.3, "CCSD(T)": 24.0, "ωB97M-V in C-PCM": 23.2}, "energy_without_thermal_terms_by_ωB97M-V_kJ_per_mol": -7.3, "centre": "In2", "centre's_charge": 1.53, "centre's_neighbours": [{"atoms": "In2–P5", "group": "PH₃, which leaves", "length_ang": 2.612, "bond_order": 0.56, "charge": 0.23}, {"atoms": "In2–O1", "group": "OH", "length_ang": 2.052, "bond_order": 0.6, "charge": -1.0, "hydrogen_bonds_accepted": 0, "angle_from_the_leaving_atom": 112}, {"atoms": "In2–O3", "group": "OH", "length_ang": 2.056, "bond_order": 0.6, "charge": -1.0, "hydrogen_bonds_accepted": 0, "angle_from_the_leaving_atom": 112}, {"atoms": "In2–O4", "group": "OH", "length_ang": 2.106, "bond_order": 0.46, "charge": -0.88, "hydrogen_bonds_accepted": 1, "angle_from_the_leaving_atom": 101}], "imaginary_modes_counted_as_real_per_cm": ["10i"]}, {"point": "saddle 2", "what": "Between the two ends of its descents, In2–F6 forms and H10 moves from F6 to O4.", "unstable_mode_per_cm": "105i", "that_mode_mostly_changes": ["In2–F6", "F6–H10"], "free_energy_at_25_C_kJ_per_mol": {"ωB97M-V": 44.2, "PBE0-D3(BJ)": 44.2, "r²SCAN-D4": 33.1, "LC-ωPBE-D3(BJ)": 29.1, "CCSD(T)": 51.6, "ωB97M-V in C-PCM": 45.2}, "energy_without_thermal_terms_by_ωB97M-V_kJ_per_mol": 3.7, "centre": "In2", "centre's_charge": 1.52, "centre's_neighbours": [{"atoms": "In2–P5", "group": "PH₃, which leaves", "length_ang": 2.569, "bond_order": 0.6, "charge": 0.26}, {"atoms": "In2–O1", "group": "OH", "length_ang": 2.057, "bond_order": 0.6, "charge": -1.0, "hydrogen_bonds_accepted": 0, "angle_from_the_leaving_atom": 114}, {"atoms": "In2–O3", "group": "OH", "length_ang": 2.044, "bond_order": 0.61, "charge": -0.99, "hydrogen_bonds_accepted": 0, "angle_from_the_leaving_atom": 117}, {"atoms": "In2–O4", "group": "OH₂", "length_ang": 2.213, "bond_order": 0.31, "charge": -0.78, "hydrogen_bonds_accepted": 0, "angle_from_the_leaving_atom": 104}, {"atoms": "In2–F6", "group": "F", "length_ang": 2.72, "bond_order": 0.1, "charge": -0.75, "hydrogen_bonds_accepted": 1, "angle_from_the_leaving_atom": 65}], "other_changing_bonds": [{"atoms": "O4–H10", "length_ang": 1.051, "bond_order": 0.61}, {"atoms": "F6–H10", "length_ang": 1.394, "bond_order": 0.22}]}, {"point": "intermediate 2", "what": "an intermediate with the bond whole, and a new group other than water on the metal", "molecules": "InH₇PO₃F", "free_energy_at_25_C_kJ_per_mol": {"ωB97M-V": -8.0, "PBE0-D3(BJ)": -0.7, "r²SCAN-D4": -14.4, "LC-ωPBE-D3(BJ)": -18.6, "CCSD(T)": -5.3, "ωB97M-V in C-PCM": -12.3}, "energy_without_thermal_terms_by_ωB97M-V_kJ_per_mol": -43.1, "centre": "In2", "centre's_charge": 1.53, "centre's_neighbours": [{"atoms": "In2–P5", "group": "PH₃, which leaves", "length_ang": 2.715, "bond_order": 0.47, "charge": 0.21}, {"atoms": "In2–O1", "group": "OH", "length_ang": 2.062, "bond_order": 0.57, "charge": -1.01, "hydrogen_bonds_accepted": 0, "angle_from_the_leaving_atom": 100}, {"atoms": "In2–O3", "group": "OH", "length_ang": 2.063, "bond_order": 0.57, "charge": -1.01, "hydrogen_bonds_accepted": 0, "angle_from_the_leaving_atom": 91}, {"atoms": "In2–O4", "group": "OH₂", "length_ang": 2.347, "bond_order": 0.23, "charge": -0.72, "hydrogen_bonds_accepted": 0, "angle_from_the_leaving_atom": 176}, {"atoms": "In2–F6", "group": "F", "length_ang": 2.062, "bond_order": 0.42, "charge": -0.73, "hydrogen_bonds_accepted": 0, "angle_from_the_leaving_atom": 89}]}, {"point": "saddle 3", "what": "Between the two ends of its descents, In2–P5 breaks.", "unstable_mode_per_cm": "100i", "that_mode_mostly_changes": ["In2–P5"], "free_energy_at_25_C_kJ_per_mol": {"ωB97M-V": 8.5, "PBE0-D3(BJ)": 18.9, "r²SCAN-D4": 8.3, "LC-ωPBE-D3(BJ)": 3.6, "CCSD(T)": 12.7, "ωB97M-V in C-PCM": 10.2}, "energy_without_thermal_terms_by_ωB97M-V_kJ_per_mol": -21.8, "centre": "In2", "centre's_charge": 1.66, "centre's_neighbours": [{"atoms": "In2–P5", "group": "PH₃, which leaves", "length_ang": 3.66, "bond_order": 0.11, "charge": 0.07}, {"atoms": "In2–O1", "group": "OH", "length_ang": 2.034, "bond_order": 0.62, "charge": -0.98, "hydrogen_bonds_accepted": 0, "angle_from_the_leaving_atom": 73}, {"atoms": "In2–O3", "group": "OH", "length_ang": 2.032, "bond_order": 0.63, "charge": -0.98, "hydrogen_bonds_accepted": 0, "angle_from_the_leaving_atom": 79}, {"atoms": "In2–O4", "group": "OH₂", "length_ang": 2.242, "bond_order": 0.28, "charge": -0.71, "hydrogen_bonds_accepted": 0, "angle_from_the_leaving_atom": 69}, {"atoms": "In2–F6", "group": "F", "length_ang": 2.036, "bond_order": 0.47, "charge": -0.71, "hydrogen_bonds_accepted": 0, "angle_from_the_leaving_atom": 164}]}, {"point": "the products' complex", "molecules": "InH₄O₃F + H₃P", "free_energy_at_25_C_kJ_per_mol": {"ωB97M-V": 3.6, "PBE0-D3(BJ)": 10.5, "r²SCAN-D4": 2.0, "LC-ωPBE-D3(BJ)": -3.5, "CCSD(T)": 6.2, "ωB97M-V in C-PCM": 6.7}, "energy_without_thermal_terms_by_ωB97M-V_kJ_per_mol": -23.2, "centre": "In2", "centre's_charge": 1.7, "centre's_neighbours": [{"atoms": "In2–P5", "group": "PH₃, which leaves", "length_ang": 4.289, "bond_order": 0.03, "charge": 0.07}, {"atoms": "In2–O1", "group": "OH", "length_ang": 2.034, "bond_order": 0.63, "charge": -0.98, "hydrogen_bonds_accepted": 0}, {"atoms": "In2–O3", "group": "OH", "length_ang": 2.031, "bond_order": 0.63, "charge": -0.98, "hydrogen_bonds_accepted": 0}, {"atoms": "In2–O4", "group": "OH₂", "length_ang": 2.226, "bond_order": 0.29, "charge": -0.72, "hydrogen_bonds_accepted": 0}, {"atoms": "In2–F6", "group": "F", "length_ang": 2.036, "bond_order": 0.47, "charge": -0.71, "hydrogen_bonds_accepted": 0}], "imaginary_modes_counted_as_real_per_cm": ["35i"]}], "barrier": {"at_25_C_kJ_per_mol": {"ωB97M-V": 110.3, "PBE0-D3(BJ)": 91.9, "r²SCAN-D4": 95.0, "LC-ωPBE-D3(BJ)": 91.2, "CCSD(T)": 111.9, "ωB97M-V in C-PCM": 121.6}, "range_over_the_methods_kJ_per_mol": 30.4, "that_range_as_percent_of_ωB97M-V's_barrier": 28, "by_ωB97M-V_it_runs": "from intermediate 3, a side well that is reached more easily than that top, to saddle 1", "its_parts_by_ωB97M-V_kJ_per_mol": {"energy_in_a_vacuum": 106.7, "the_continuum": 7.2, "zero_point_energy": -10.1, "thermal_enthalpy": -6.3, "minus_T_times_entropy": 12.8}, "the_same_rise_by_the_structures'_B3LYP-D4_kJ_per_mol": 95.9}, "rates": [{"celsius": 25, "barrier_by_ωB97M-V_kJ_per_mol": 110.3, "log10_of_the_rate_per_second_with_1_mol_per_L_of_etchant": {"ωB97M-V": -6.5, "PBE0-D3(BJ)": -3.3, "r²SCAN-D4": -3.8, "LC-ωPBE-D3(BJ)": -3.2, "CCSD(T)": -6.8, "ωB97M-V in C-PCM": -8.5}}, {"celsius": 80, "barrier_by_ωB97M-V_kJ_per_mol": 112.1, "log10_of_the_rate_per_second_with_1_mol_per_L_of_etchant": {"ωB97M-V": -3.7, "PBE0-D3(BJ)": -1.0, "r²SCAN-D4": -1.5, "LC-ωPBE-D3(BJ)": -0.9, "CCSD(T)": -4.0, "ωB97M-V in C-PCM": -5.4}}], "another_path": {"mechanism": "binding first: the metal takes a new group, beside its waters or in place of one, and the bond breaks afterwards", "points": ["the reactants' complex", {"point": "saddle 4", "what": "Between the two ends of its descents, In2–F6 forms and H9 moves from F6 to O4.", "unstable_mode_per_cm": "108i", "that_mode_mostly_changes": ["In2–F6", "F6–H9"], "free_energy_at_25_C_kJ_per_mol": {"ωB97M-V": -0.9, "PBE0-D3(BJ)": -4.0, "r²SCAN-D4": -10.9, "LC-ωPBE-D3(BJ)": -1.9, "CCSD(T)": 9.6, "ωB97M-V in C-PCM": -1.7}, "energy_without_thermal_terms_by_ωB97M-V_kJ_per_mol": -41.0, "centre": "In2", "centre's_charge": 1.38, "centre's_neighbours": [{"atoms": "In2–P5", "group": "PH₂, which leaves", "length_ang": 2.49, "bond_order": 0.95, "charge": -0.23}, {"atoms": "In2–O1", "group": "OH₂", "length_ang": 2.305, "bond_order": 0.25, "charge": -0.72, "hydrogen_bonds_accepted": 0, "angle_from_the_leaving_atom": 104}, {"atoms": "In2–O3", "group": "OH", "length_ang": 2.048, "bond_order": 0.6, "charge": -0.99, "hydrogen_bonds_accepted": 0, "angle_from_the_leaving_atom": 142}, {"atoms": "In2–O4", "group": "OH₂", "length_ang": 2.202, "bond_order": 0.32, "charge": -0.8, "hydrogen_bonds_accepted": 0, "angle_from_the_leaving_atom": 118}, {"atoms": "In2–F6", "group": "F", "length_ang": 2.853, "bond_order": 0.11, "charge": -0.73, "hydrogen_bonds_accepted": 1, "angle_from_the_leaving_atom": 94}], "other_changing_bonds": [{"atoms": "O4–H9", "length_ang": 1.088, "bond_order": 0.56}, {"atoms": "F6–H9", "length_ang": 1.303, "bond_order": 0.27}]}, {"point": "intermediate 3", "what": "an intermediate with the bond whole, and a new group other than water on the metal", "molecules": "InH₇PO₃F", "free_energy_at_25_C_kJ_per_mol": {"ωB97M-V": -49.6, "PBE0-D3(BJ)": -44.6, "r²SCAN-D4": -53.6, "LC-ωPBE-D3(BJ)": -48.5, "CCSD(T)": -42.9, "ωB97M-V in C-PCM": -55.8}, "energy_without_thermal_terms_by_ωB97M-V_kJ_per_mol": -87.3, "centre": "In2", "centre's_charge": 1.38, "centre's_neighbours": [{"atoms": "In2–P5", "group": "PH₂, which leaves", "length_ang": 2.505, "bond_order": 0.9, "charge": -0.28}, {"atoms": "In2–O1", "group": "OH", "length_ang": 2.072, "bond_order": 0.56, "charge": -1.01, "hydrogen_bonds_accepted": 0, "angle_from_the_leaving_atom": 137}, {"atoms": "In2–O3", "group": "OH₂", "length_ang": 2.394, "bond_order": 0.21, "charge": -0.73, "hydrogen_bonds_accepted": 0, "angle_from_the_leaving_atom": 95}, {"atoms": "In2–O4", "group": "OH₂", "length_ang": 2.411, "bond_order": 0.21, "charge": -0.73, "hydrogen_bonds_accepted": 0, "angle_from_the_leaving_atom": 95}, {"atoms": "In2–F6", "group": "F", "length_ang": 2.071, "bond_order": 0.42, "charge": -0.74, "hydrogen_bonds_accepted": 0, "angle_from_the_leaving_atom": 119}]}, {"point": "saddle 5", "what": "Between the two ends of its descents, H9 moves from O1 to O4 and H10 moves from O4 to P5.", "unstable_mode_per_cm": "1247i", "that_mode_mostly_changes": ["O4–H10", "P5–H10"], "free_energy_at_25_C_kJ_per_mol": {"ωB97M-V": 61.9, "PBE0-D3(BJ)": 45.8, "r²SCAN-D4": 37.1, "LC-ωPBE-D3(BJ)": 44.3, "CCSD(T)": 69.5, "ωB97M-V in C-PCM": 58.1}, "energy_without_thermal_terms_by_ωB97M-V_kJ_per_mol": 27.3, "centre": "In2", "centre's_charge": 1.49, "centre's_neighbours": [{"atoms": "In2–P5", "group": "PH₃, which leaves", "length_ang": 2.531, "bond_order": 0.72, "charge": -0.05}, {"atoms": "In2–O1", "group": "OH", "length_ang": 2.122, "bond_order": 0.46, "charge": -0.94, "hydrogen_bonds_accepted": 1, "angle_from_the_leaving_atom": 95}, {"atoms": "In2–O3", "group": "OH", "length_ang": 2.057, "bond_order": 0.6, "charge": -1.0, "hydrogen_bonds_accepted": 0, "angle_from_the_leaving_atom": 128}, {"atoms": "In2–F6", "group": "F", "length_ang": 2.053, "bond_order": 0.45, "charge": -0.72, "hydrogen_bonds_accepted": 0, "angle_from_the_leaving_atom": 115}], "other_changing_bonds": [{"atoms": "O1–H9", "length_ang": 1.531, "bond_order": 0.2}, {"atoms": "O4–H9", "length_ang": 1.039, "bond_order": 0.64}, {"atoms": "O4–H10", "length_ang": 1.315, "bond_order": 0.33}, {"atoms": "P5–H10", "length_ang": 1.646, "bond_order": 0.59}]}, "intermediate 2", "saddle 3", "the products' complex"], "barrier_at_25_C_kJ_per_mol": {"ωB97M-V": 111.5, "PBE0-D3(BJ)": 90.3, "r²SCAN-D4": 90.7, "LC-ωPBE-D3(BJ)": 92.9, "CCSD(T)": 112.5, "ωB97M-V in C-PCM": 113.8}}, "net_reaction": {"about": "That bond's reaction with the neutral reagent, between separate molecules in the continuum with no explicit water, each at 1 mol/L but for water, which is pure. Against eight measured equilibria, ωB97M-V's net reactions are 28 kJ/mol (109%) too favourable for the four in which HF replaces a borate's OH, and 6 (47%) off on average for the rest. Against the NBS tables (Wagman et al., J. Phys. Chem. Ref. Data 11, Suppl. 2, 1982), ωB97M-V in SMD hydrates a lone HF 14 kJ/mol (43%) too weakly, and a water 4 kJ/mol (16%) too strongly, which by itself makes the side with HF too high.", "smiles": "F + [OH][In]([OH])(<-[OH2])[PH2] >> P + [OH][In]([OH])(<-[OH2])[F]", "free_energy_at_25_C_kJ_per_mol": {"ωB97M-V": -19.4, "PBE0-D3(BJ)": -7.4, "r²SCAN-D4": -18.3, "LC-ωPBE-D3(BJ)": -23.5, "CCSD(T)": -17.1, "ωB97M-V in C-PCM": -15.3}, "energy_without_thermal_terms_by_ωB97M-V_kJ_per_mol": -11.1}, "other_saddles_or_held_points": {"about": "These are the structures' own B3LYP-D4 energies, with no thermal terms, above the reactants' complex. None is on the paths above.", "list": [{"between": ["the reactants' complex", "an intermediate with the bond whole, and a new group other than water on the metal"], "is_a_saddle": false, "energy_kJ_per_mol": 74.4, "changing_bonds_ang": ["In–F 3.59"]}, {"between": ["intermediate 2", "an intermediate with the bond whole, and a new group other than water on the metal"], "is_a_saddle": true, "energy_kJ_per_mol": 97.1, "changing_bonds_ang": ["O–H 1.28", "P–H 1.67"]}]}, "starts_in_the_search": 11962, "series": ["In(OH)₂(H₂O) bound to an element of group V, in which what changes is the group that leaves", "M(OH)₂(H₂O)–PH₂, in which what changes is the element M", "In(OH)₂(H₂O)–PH₂ with each etchant"], "structures_ang": {"the separate cluster": ["O -0.096 2.036 -0.997", "In -0.152 0.070 -0.342", "O -2.199 -0.235 -0.430", "O -0.206 0.541 1.936", "P 1.709 -1.598 -0.503", "H 0.818 2.290 -1.194", "H -2.398 -1.174 -0.298", "H -0.864 1.218 2.169", "H 0.638 0.872 2.288", "H 0.824 -2.685 -0.745", "H 1.926 -1.335 -1.884"], "the reactants' complex": ["O -1.170 1.396 1.629", "In -0.098 -0.112 0.749", "O -1.561 -0.574 -0.878", "O 0.915 1.156 -0.794", "P 1.171 -2.133 1.458", "F -0.571 0.732 -2.723", "H -1.162 1.288 2.593", "H -1.601 -1.521 -1.091", "H 0.918 2.097 -0.549", "H 0.361 1.075 -1.663", "H 2.195 -1.886 0.501", "H 1.837 -1.431 2.501", "H -1.234 -0.087 -1.730"], "saddle 1": ["O -0.647 -2.337 1.284", "In -0.748 -0.464 0.457", "O -2.196 0.636 1.405", "O 1.146 0.519 1.240", "P -0.079 0.114 -1.907", "F 2.249 1.418 -0.903", "H -0.078 -2.905 0.741", "H -2.502 0.146 2.185", "H 0.972 1.220 1.890", "H 1.655 0.946 0.479", "H 0.053 -1.037 -2.702", "H -1.074 0.862 -2.557", "H 1.251 0.881 -1.613"], "intermediate 1": ["O 2.422 -0.863 -0.894", "In 0.538 -0.055 -0.810", "O 0.075 1.146 -2.412", "O -0.749 -1.715 -0.662", "P 0.098 1.125 1.479", "F -1.904 -1.790 1.421", "H 3.079 -0.156 -0.992", "H -0.754 1.617 -2.233", "H -1.413 -1.759 0.492", "H -1.384 -1.721 -1.395", "H -1.236 1.504 1.704", "H 0.815 2.315 1.690", "H 0.413 0.352 2.609"], "saddle 2": ["O 0.816 1.002 -2.266", "In 0.237 0.718 -0.313", "O 0.592 2.345 0.872", "O -1.972 0.647 -0.421", "P 0.880 -1.583 0.631", "F -1.335 -0.142 1.734", "H 0.904 0.141 -2.703", "H 1.117 2.989 0.371", "H -2.304 -0.035 -1.028", "H -1.961 0.242 0.549", "H -0.153 -2.525 0.532", "H 1.977 -2.239 0.045", "H 1.202 -1.560 1.996"], "intermediate 2": ["O -0.259 -0.322 -2.089", "In -0.236 0.202 -0.094", "O 0.762 1.751 0.834", "O -1.878 1.747 -0.747", "P 1.572 -1.601 0.829", "F -1.691 -0.715 1.044", "H 0.317 -1.089 -2.231", "H 0.363 2.596 0.578", "H -2.582 1.347 -1.284", "H -2.336 2.169 0.000", "H 1.297 -2.959 0.576", "H 2.897 -1.503 0.363", "H 1.775 -1.622 2.222"], "saddle 3": ["O -0.720 -2.124 -0.229", "In 0.854 -0.982 -0.823", "O 2.358 -0.220 0.312", "O -0.136 0.752 -1.843", "P -1.053 1.013 1.580", "F 1.725 -1.685 -2.524", "H -0.971 -2.716 -0.956", "H 2.011 0.007 1.190", "H -0.591 1.306 -1.180", "H -0.715 0.116 2.626", "H -2.449 0.995 1.833", "H -0.793 2.193 2.323", "H 0.479 1.345 -2.309"], "the products' complex": ["O -0.551 1.003 -3.355", "In -0.767 0.235 -1.484", "O -0.749 -1.732 -0.978", "O 1.027 0.977 -0.394", "P 0.720 -0.646 2.441", "F -2.196 1.175 -0.381", "H -0.866 1.921 -3.353", "H -0.441 -2.260 -1.731", "H 1.068 1.946 -0.300", "H 1.050 0.608 0.526", "H 1.188 -0.330 3.741", "H -0.622 -0.898 2.817", "H 1.139 -2.000 2.450"], "saddle 4": ["O -1.666 -1.263 0.455", "In -0.010 0.237 -0.112", "O -0.911 1.914 0.641", "O 0.948 -0.275 1.804", "P 0.956 -0.715 -2.200", "F 2.500 1.208 0.835", "H -2.252 -1.492 -0.287", "H -1.167 2.503 -0.086", "H 1.785 0.357 1.515", "H 1.262 -1.193 1.839", "H -0.331 -0.906 -2.777", "H 1.138 0.568 -2.788", "H -2.254 -0.943 1.161"], "intermediate 3": ["O -0.355 -1.748 -0.932", "In -0.211 0.089 0.015", "O -0.978 0.947 -2.084", "O 0.129 -0.990 2.144", "P 1.555 1.835 0.346", "F -2.123 0.423 0.740", "H -0.131 -2.447 -0.299", "H -1.191 1.895 -2.048", "H -0.475 -1.735 2.301", "H 1.021 -1.367 2.222", "H 2.461 0.922 0.951", "H 2.089 1.656 -0.960", "H -1.792 0.518 -2.396"], "saddle 5": ["O 0.207 -1.569 0.746", "In 0.514 -0.572 -1.102", "O -0.350 -1.569 -2.679", "O -0.616 0.322 2.252", "P -0.033 1.734 -0.217", "F 2.511 -0.902 -1.449", "H -0.349 -2.357 0.645", "H -1.229 -1.198 -2.851", "H -0.306 -0.533 1.749", "H -0.412 1.195 1.291", "H 1.061 2.607 -0.351", "H -1.038 2.352 -0.983", "H 0.039 0.491 2.951"]}, "run_times": ["search by a learned potential (OrbMol-v2) plus a model of solvation, 4 runs (11 to 13 atoms): 74 to 1,203 s each on 16 vCPUs (AMD EPYC, Intel Xeon).", "convergence of saddles, with the descents to their ends, by B3LYP-D4 in C-PCM water, in PySCF, 7 runs (13 atoms): 349 to 482 s each on 4 vCPUs (AMD EPYC).", "relaxation of the lowest candidates by B3LYP-D4 in C-PCM water, in PySCF, 11 runs (2 to 13 atoms): 12 to 373 s each on 4 vCPUs (AMD EPYC, Intel Xeon).", "vibrations by B3LYP-D4 in C-PCM water, in PySCF, 11 runs (13 atoms): 110 to 228 s each on 16 vCPUs (AMD EPYC).", "def2-TZVPD single points in PySCF, in four functionals in SMD water, and in ωB97M-V also in C-PCM and a vacuum, 17 runs (2 to 13 atoms): 11 to 301 s each on 4 vCPUs (AMD EPYC, Intel Xeon).", "vibrations by B3LYP-D4 in C-PCM water, in PySCF, 4 runs (2 to 11 atoms): 7 to 165 s each on 4 vCPUs (AMD EPYC).", "search by a learned potential (OrbMol-v2) plus a model of solvation, 3 runs (2 to 9 atoms): 11 to 129 s each on 4 vCPUs (AMD EPYC)."]}